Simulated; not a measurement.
{"formula": "Sr3Ge4Si2", "space_group": "C2/m", "property": "optical response and colour of a metal", "method": {"name": "r²SCAN", "program": "dft", "known_error": "In our tests on 21 metals, its reflectance near 633 nm missed the measured one by 4 percentage points in the median, but by 19 to 28 in copper, TiN and AuAl₂, and in an earlier test by 38 in VN."}, "notes": ["The spectrum is that of independent particles, without local fields or spin–orbit coupling. The free electrons' damping isn't calculated, but taken as 0.1 eV. The transitions between bands are smeared by 0.1 eV, and their lifetimes, which would smooth peaks and dips, are left out.", "A reflectance is a flat surface's at normal incidence, and the colour is that of its mirror reflection in daylight. They and ε are means over polarisations. The film is free-standing and has that mean ε, and the sunlight is AM1.5G. The sphere is far smaller than the wavelength, and a value for a range is a mean over photon energy. The dip is the lowest clear local minimum from 390 to 750 nm, and its place is only rough.", "The lowest plasmon is taken as the first energy at which ε₁ rises through zero with an ε₂ under 2, or under 5 if that zero is sharp. The strongest peak of energy loss can lie far higher. Over 8 eV ε₁ often grazes zero, so the plasmon can be many eV wide, and another zero could have counted. Its energy hasn't been tested against measurement."], "caution": "The crystal's structure or ground state is in some doubt; see the notes after the results.", "values": {"unscreened_plasma_energy_of_free_electrons_eV": 3.86, "least_unscreened_plasma_energy_over_polarisations_eV": 2.88, "polarisation_of_plasmon_and_onset": "in the direction in which the crystal conducts best", "lowest_plasmon_eV": 13.29, "interband_onset_eV": null, "reflectance_percent": {"450 nm": 45, "550 nm": 38, "633 nm": 39, "650 nm": 39}, "permittivity_at_633_nm": {"ε1": -1.2, "ε2": 10}, "dip_in_reflectance": {"wavelength_nm": 580, "reflectance_percent": 38}, "interband_ε2": {"0.5 eV": 47, "0.75 eV": 37, "1 eV": 31, "1.25 eV": 18, "1.5 eV": 16, "2 eV": 9.9, "3 eV": 11, "5 eV": 7.5}, "plasmonic_quality_−ε1/ε2_at_633_nm": 0.12, "colour_CIELAB": {"L*": 69, "a*": 2, "b*": -7, "C*": 7}, "sunlight_absorbed_by_an_opaque_piece_percent": 48, "daylight_through_a_10_nm_film_percent": 41, "width_of_hyperbolic_range_eV": 0.0, "absorption_of_a_small_sphere_in_water_um2_per_um3": {"400 to 700 nm": 13, "700 to 1350 nm": 11}, "mean_interband_ε2_from_800_to_2500_nm": 29}, "structure": {"cell": {"a": 12.266, "b": 4.012, "c": 9.403, "beta": 102.5}, "sites": [["Sr", "2a", 0, 0, 0], ["Sr", "4i", 0.3438, 0, 0.3392], ["Ge", "4i", 0.0648, 0, 0.3743], ["Ge", "4i", 0.2754, 0, 0.9355], ["Si", "4i", 0.3753, 0, 0.7327]], "relaxed_in": "r²SCAN", "starting_structure": "a calculated one from the Alexandria database"}, "ground_state": {"method": "r²SCAN", "program": "dft", "energy_above_hull_meV_per_atom": 80, "magnetic_order": "none"}, "notes_on_the_results": {"notes": ["The free electrons' plasma energy is 3.86 eV (4.6 along b, 3.9 at 23° from c and 2.9 at 36° from a). The plasmon is given for light polarised in the direction in which the crystal conducts best. That polarisation's ε₁ first rises through zero at 1.46 eV, but with an ε₂ of 9.9 that is too damped to count as a plasmon. The lowest zero that is sharp, or has little loss, is the plasmon at 13.29 eV.", "Up to 8 eV, the mean ε₂ of the transitions between bands has a local peak of 14 at 2.8 eV. For light polarised in the direction in which the crystal conducts best, the ε₂ of the transitions between bands is already over 1 at 0.3 eV, the lowest energy that is looked at, so no onset is given. A clear window, in which it stays under 1 just above the plasmon, is looked for only where the plasmon lies under 5 eV.", "At 633 nm, by axis, ε is −12 + 19i at 28° from c, 2.0 + 2.8i at 40° from a and 6.0 + 9.2i along b. Depending on the polarisation, the reflectance runs from 15 to 67%, a contrast of 52 points.", "Between 0.5 and 5 eV, a small sphere of it in water absorbs with its most prominent peak at 1.50 eV, where its cross-section for each volume is 16 μm² per μm³ and ε is −1.7 + 4.7i for the polarisation that absorbs most. By 5 eV that cross-section has risen further, to 62. The sphere's plasmon needs ε₁ near −3.5 and a small ε₂.", "From 1.47 eV to 5.80 eV, ε₁ is negative for one polarisation and positive for another. But to count as hyperbolic it has to be larger in size than ε₂ in both, and no such range is 0.05 eV wide. Within that stretch it comes nearest at 3.08 eV, where ε is −9.6 + 10i at 28° from c and 5.3 + 4.9i at 41° from a.", "The remaining notes are on the crystal's structure and ground state.", "Started from a learned potential's guess instead, DFT relaxes the crystal into another form, with space group C2/m and 25.49 Å³ per atom, which is 22 meV per atom lower, and which the energy above the hull doesn't count."]}, "run_times": {"this_property": ["r²SCAN single point with independent-particle optics (9 atoms, 300 k-points, 150-point k-mesh for the optics, 127 bands, k·p interpolation between the k-points): 48 s on 16 vCPUs (AMD EPYC)."]}}